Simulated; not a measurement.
{"formula": "YRh2P", "space_group": "Cmcm", "property": "optical response and colour of a metal", "method": {"name": "r²SCAN", "program": "dft", "known_error": "In our tests on 21 metals, its reflectance near 633 nm missed the measured one by 4 percentage points in the median, but by 19 to 28 in copper, TiN and AuAl₂, and in an earlier test by 38 in VN."}, "notes": ["The spectrum is that of independent particles, without local fields or spin–orbit coupling. The free electrons' damping isn't calculated, but taken as 0.1 eV. The transitions between bands are smeared by 0.1 eV, and their lifetimes, which would smooth peaks and dips, are left out.", "A reflectance is a flat surface's at normal incidence, and the colour is that of its mirror reflection in daylight. They and ε are means over polarisations. The film is free-standing and has that mean ε, and the sunlight is AM1.5G. The sphere is far smaller than the wavelength, and a value for a range is a mean over photon energy.", "The lowest plasmon is taken as the first energy at which ε₁ rises through zero with an ε₂ under 2, or under 5 if that zero is sharp. The strongest peak of energy loss can lie far higher. Over 8 eV ε₁ often grazes zero, so the plasmon can be many eV wide, and another zero could have counted. Its energy hasn't been tested against measurement."], "structure": {"cell": {"a": 3.898, "b": 17.712, "c": 3.938}, "sites": [["Y", "4c", 0, 0.1007, 0.25], ["Rh", "4c", 0, 0.453, 0.25], ["Rh", "4c", 0, 0.7499, 0.25], ["P", "4c", 0, 0.3265, 0.25]], "relaxed_in": "r²SCAN", "starting_structure": "a guess, made by putting other elements into another crystal's structure, and relaxing or resizing it with learned potentials"}, "values": {"unscreened_plasma_energy_of_free_electrons_eV": 3.51, "least_unscreened_plasma_energy_over_polarisations_eV": 2.91, "polarisation_of_plasmon_and_onset": "along c", "lowest_plasmon_eV": 15.8, "interband_onset_eV": null, "reflectance_percent": {"450 nm": 51, "550 nm": 52, "633 nm": 56, "650 nm": 56}, "permittivity_at_633_nm": {"ε1": -1.5, "ε2": 21}, "interband_ε2": {"0.5 eV": 41, "0.75 eV": 38, "1 eV": 35, "1.25 eV": 25, "1.5 eV": 27, "2 eV": 19, "3 eV": 12, "5 eV": 7.4}, "plasmonic_quality_−ε1/ε2_at_633_nm": 0.07, "colour_CIELAB": {"L*": 78, "a*": -1, "b*": 2, "C*": 3}, "sunlight_absorbed_by_an_opaque_piece_percent": 44, "daylight_through_a_10_nm_film_percent": 23, "width_of_hyperbolic_range_eV": 0.0, "absorption_of_a_small_sphere_in_water_um2_per_um3": {"400 to 700 nm": 16, "700 to 1350 nm": 4.8}, "mean_interband_ε2_from_800_to_2500_nm": 33}, "ground_state": {"method": "r²SCAN", "program": "dft", "energy_above_hull_meV_per_atom": 0, "magnetic_order": "none"}, "notes_on_the_results": {"notes": ["The DFT code found the electrons' ground state again for the spectrum, with its own PAW datasets, at the structure that an earlier build had relaxed. The spectrum's ε₁ includes, at each photon energy, the part from the empty bands above those that are summed, and from the atoms' cores where their datasets allow that.", "The free electrons' plasma energy is 3.51 eV (3.4 along a, 2.9 along b and 4.1 along c). The plasmon is given for light polarised along c, where the crystal conducts best. That polarisation's ε₁ first rises through zero at 0.77 eV, but with an ε₂ of 33 that is too damped to count as a plasmon. The lowest zero that is sharp, or has little loss, is the plasmon at 15.80 eV.", "For light polarised along c, the ε₂ of the transitions between bands is already over 1 at 0.3 eV, the lowest energy that is looked at, so no onset is given. A clear window, in which it stays under 1 just above the plasmon, is looked for only where the plasmon lies under 5 eV.", "At 633 nm, by axis, ε is 7.8 + 17i along a, −9.7 + 26i along b and −2.6 + 19i along c. Depending on the polarisation, it reflects 46% along a, 65% along b and 56% along c, a contrast of 20 points by the unrounded values.", "The absorption of a small sphere of it in water has no strong, clear peak between 0.5 and 5 eV, but rises to 58 μm² per μm³ by 5 eV. The sphere's plasmon needs ε₁ near −3.5 and a small ε₂.", "From 2.86 eV to 5.26 eV, ε₁ is negative for one polarisation and positive for another, and that is the widest of several such stretches. But to count as hyperbolic it has to be larger in size than ε₂ in both, and no such range is 0.05 eV wide. Within that stretch it comes nearest at 4.16 eV, where ε is 1.6 + 8.3i along a, −1.5 + 7.8i along b and −0.89 + 9.3i along c.", "ε₁ only grazes zero at the plasmon of 15.80 eV, so a small change in ε₁ would remove that crossing. At energies just above the plasmon it stays under 0.02, and it turns negative again at 16.01 eV. Its widest positive stretch after that is from 18.15 eV to the spectrum's end, at 24.00 eV."]}, "run_times": {"this_property": ["r²SCAN single point with independent-particle optics (8 atoms, 432 k-points, 73 empty bands, k·p interpolation between the k-points): 79 s on 16 vCPUs (Intel Xeon)."]}}